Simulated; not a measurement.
{"formula": "Zn2InTaN4", "space_group": "Pmn2_1", "property": "spin–orbit splittings at the band edges", "method": {"name": "r²SCAN with spin–orbit coupling", "program": "dft", "known_error": "In our tests on 11 semiconductors with no atom heavier than tellurium, r²SCAN's split-off energies were typically 5% under the measured ones (in Carrier and Wei, arXiv:cond-mat/0403409), while its gaps are usually too narrow, and its spin splittings have had only one test against measurement (Sakano et al., arXiv:1205.3005)."}, "notes": ["The bands, and so the gap, were made self-consistent with spin–orbit coupling, with no atom moved.", "Coordinates of k are in the reciprocal axes of the conventional cell.", "The remaining notes are on the crystal's structure and ground state.", "The gap in r²SCAN is typically 20 to 30% too narrow, by our tests."], "structure": {"cell": {"a": 6.777, "b": 5.769, "c": 5.419}, "sites": [["Zn", "4b", 0.249, 0.1678, 0], ["In", "2a", 0, 0.3282, 0.4992], ["Ta", "2a", 0, 0.6768, 0.0015], ["N", "2a", 0, 0.3522, 0.8986], ["N", "2a", 0, 0.6815, 0.3596], ["N", "4b", 0.2342, 0.8355, 0.8777]], "relaxed_in": "r²SCAN", "starting_structure": "a calculated one from the Alexandria database"}, "values": {"r²SCAN_gap_without_the_coupling_eV": 2.14, "r²SCAN_gap_with_the_coupling_eV": 2.14, "valence_top_at": "zone-boundary point k = (0, 0.5, 0)", "conduction_bottom_at": "Γ", "valence_spin_splitting_meV": 0, "valence_spin_splitting_coefficient_α_eV_Å": "under 0.05", "conduction_spin_splitting_meV": 0, "conduction_spin_splitting_coefficient_α_eV_Å": "under 0.05"}, "ground_state": {"method": "r²SCAN", "program": "dft", "energy_above_hull_meV_per_atom": 0, "magnetic_order": "none"}, "notes_on_the_results": {"notes": ["Without the coupling, neither edge is a threefold level that lies clear of the other bands, so no split-off energy is given.", "Spins at the valence edge: the band's two branches lie within 1 meV of each other. Near the zone-boundary point k = (0, 0.5, 0) they have no splitting that is linear in k, or one with a coefficient under 0.05 eV Å. The fit gives about 0.013, which is too small to be resolved here.", "Spins at the conduction edge: the band's two branches lie within 1 meV of each other. Near Γ they have no splitting that is linear in k, or one with a coefficient under 0.05 eV Å. The fit gives about 0.013, which is too small to be resolved here."]}, "run_times": {"this_property": ["r²SCAN+SOC single point with band energies (16 atoms, 48 k-points, with a search for the band edges over many further k-points): 55 s on 16 vCPUs (AMD EPYC)."]}}